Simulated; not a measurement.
{"formula": "GdSn3", "space_group": "Pm-3m", "property": "relaxed structure and formation energy", "method": {"name": "r²SCAN", "program": "dft", "known_error": "On alloys and other crystals with few anions or none in our tests, it missed measured formation enthalpies by 0.05 eV per atom and volumes by 1.5% on average. Its competing phases and elements may have used one too. Put on one zero, their energies agreed within 0.13 meV per atom in nine of ten, but about one magnetic run in fifty ended in another state."}, "notes": ["A learned potential took the relaxation's first steps, and DFT finished it. No distortion of lower symmetry was looked for, except any that an order of spins or orbitals brings, so the crystal may be unstable against one.", "The values with spin–orbit coupling rest on a further run, with no atom moved and the spins started along c. All the others leave it out.", "The hull is built from a list of measured and predicted phases of these elements, in the same method. Most of those were relaxed by a learned potential and then loosely by DFT, which in a few left the potential's cell as it was.", "The states at the Fermi level are averaged over about 0.1 eV.", "The formation energy is relative to ferromagnetic hcp Gd and grey Sn.", "r²SCAN puts grey tin, the reference for Sn, about 0.1 eV per atom too far below white tin, the metal (against the real difference in Mehl et al., arXiv:2010.07168). So a metal's formation energy can be about 0.1 eV too high for each Sn atom, as our fit to measured intermetallics also finds, with a wide scatter. That changes its energy above the hull only where elemental Sn is a competing phase.", "r²SCAN can choose the wrong magnetic order in a metal."], "values": {"formation_energy_eV_per_atom": -0.42, "energy_above_hull_meV_per_atom": 46, "cohesive_energy_eV_per_atom": 3.87, "band_gap_eV": 0.0, "states_at_fermi_level_per_eV_per_atom": 0.58, "unenhanced_sommerfeld_coefficient_mJ_per_K2_per_mol_of_atoms": 1.37, "density_g_per_cm3": 8.19, "volume_Å3_per_atom": 26.03, "magnetic_order": "antiferromagnetic", "kind_of_order_is_decided_in_this_method": true, "net_moment_μB_per_formula_unit": 0.0, "formation_energy_with_spin_orbit_eV_per_atom": -0.419, "band_gap_with_spin_orbit_eV": 0.0, "states_at_fermi_level_with_spin_orbit_per_eV_per_atom": 0.6, "dimensions_of_bonding": 3, "is_polar": false, "nearest_neighbours_Å": {"Gd–Sn": 3.33}, "neighbours": {"Gd": "12 Sn at 3.33 Å [cuboctahedron]", "Sn": "4 Gd at 3.33 Å and 8 Sn at 3.33 Å [cuboctahedron]"}, "lowest_mixture_of_other_formulas": [{"formula": "Gd2Sn5", "space_group": "Pmmn", "share_of_atoms": 0.875, "formation_energy_eV_per_atom": -0.533, "structure_is_by_analogy": true}, {"formula": "Sn", "share_of_atoms": 0.125}], "energy_above_that_mixture_meV_per_atom": 46}, "measured": ["Measured at an unlisted temperature: a = 4.670 Å (Atti della Accademia Nazionale dei Lincei, Classe di Scienze Fisiche, Matematiche e Naturali, Rendiconti, Serie 8 40, 623, 1966; COD 1523859). The relaxed volume is 2.2% larger.", "The measured magnetic order is antiferromagnetic, with k = (1/2, 0, 0), as inferred indirectly, from measurements including Mössbauer spectroscopy (quoted by Deniszczyk et al., Acta Physica Polonica A, 2015).", "A real order can be non-collinear, or repeat over a longer distance than any of the few arrangements that are calculated.", "Measured: formation enthalpy -48.78 kcal/mol (AuCu3 type, 298 K, DTA).", "Measured: formation enthalpy -49.65 kcal/mol, or -0.5383 eV/atom (AuCu3 type).", "Measured: formation enthalpy -48.78 kcal/mol, or -0.5288 eV/atom (AuCu3 type, 298 K, DTA).", "Measured: volume 25.46 Å³/atom (diffraction)."], "structure": {"cell": {"a": 4.704}, "sites": [["Gd", "1a", 0, 0, 0], ["Sn", "3c", 0, 0.5, 0.5]], "relaxed_in": "r²SCAN", "before_relaxation": {"source": "a measured one from the Crystallography Open Database", "space_group": "Pm-3m", "cell": {"a": 4.67}, "sites": [["Gd", "1a", 0, 0, 0], ["Sn", "3c", 0, 0.5, 0.5]]}}, "notes_on_the_results": {"notes": ["Learned potentials relaxed some other structures of this formula and put them higher, and DFT didn't calculate them. The nearest is in space group Amm2, and is estimated to lie about 75 meV per atom higher.", "The relaxed crystal is itself among the listed phases, one from the Materials Project, and the Materials Project or the COD lists a sample in its space group."]}, "run_times": {"relaxation_and_ground_state": ["r²SCAN single point, 7 runs (spin-polarised): from 3 s (4 atoms, 500 k-points, light settings) to 33 s (8 atoms, 432 k-points) on 4 vCPUs, summing to 98 s.", "r²SCAN relaxation, 2 runs (4 atoms, spin-polarised): 11 s (500 k-points, 4 steps) and 16 s (2,048 k-points, 3 steps) on 4 vCPUs (Intel Xeon).", "r²SCAN single point with band energies (8 atoms, 432 k-points, bands at 121 k-points, spin-polarised): 17 s on 16 vCPUs (Intel Xeon Platinum 8488C).", "r²SCAN single point with density of states (8 atoms, 108 k-points, 864-point k-mesh for the density of states, spin-polarised): 29 s on 4 vCPUs (Intel Xeon 6975P-C).", "r²SCAN+SOC single point with density of states (8 atoms, 108 k-points, 864-point k-mesh for the density of states): 17 min on 4 vCPUs (AMD EPYC 7R43).", "Together these used 81 vCPU-minutes."]}}